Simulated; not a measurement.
{"formula": "Mg2Pt3O8", "space_group": "C2/m", "property": "point defect", "of": {"defect": "Mg vacancy"}, "method": {"name": "HSE06 supercell at one k-point, with the atoms held where r²SCAN left them after a search in PBEsol, and corrected for its size", "program": "VASP 6.6.1, with our DFT code for the band gap and the permittivities, and pydefect 0.10.1 for the correction"}, "notes": ["Charges from +2 to −2 were calculated, in a supercell of 78 atoms whose images lie 9.6 Å apart. There, at one mean-value k-point, away from Γ, VASP relaxed 31 defect structures with PBEsol, and then, with r²SCAN, the best at each charge that the defect held. A relaxation stops, often at its first step in the second functional, once it is predicted to gain under 4 meV more in the first or 8 meV in the second, and that gain is counted. One that runs out of steps may have up to 50 meV left. The size correction (after Kumagai and Oba) uses a static permittivity of 7.3 to 10.3 by axis.", "At a charge of 0 or above, the vacancy's holes can bond the anions around it in many ways. So further starting structures brought those anions together, or moved one towards the empty site. The most promising new structures, if any, were also relaxed in r²SCAN, and count where it finds them clearly lower. A still lower one isn't ruled out.", "In such a compound of Pt, HSE06's gap may be too wide as well as too narrow, and the levels' depths err with it.", "The remaining notes are on the crystal's structure and ground state.", "In our tests on compounds of Rh, Ir, Pd, Pt or Au with oxygen or a halogen, the gap in r²SCAN was typically 30 to 50% narrower than HSE06's, which may itself be too wide."], "caution": "Some of these results are doubtful; see the notes after them.", "values": {"host_band_gap_eV": 3.04, "stable_charges": [0, -1, -2], "further_charges_may_be_stable": true, "transition_levels": [{"charges": "0/-1", "above_valence_band_eV": null, "below_conduction_band_eV": null}, {"charges": "-1/-2", "above_valence_band_eV": 1.37, "below_conduction_band_eV": 1.67}]}, "structure": {"cell": {"a": 9.634, "b": 6.03, "c": 5.297, "beta": 100.75}, "sites": [["Mg", "4i", 0.2976, 0, 0.9202], ["Pt", "2a", 0, 0, 0], ["Pt", "4h", 0, 0.2516, 0.5], ["O", "4i", 0.1046, 0, 0.3645], ["O", "4i", 0.3961, 0, 0.6274], ["O", "8j", 0.1224, 0.2276, 0.8574]], "relaxed_in": "r²SCAN", "starting_structure": "a calculated one from the Alexandria database"}, "ground_state": {"method": "r²SCAN", "program": "our DFT code", "energy_above_hull_meV_per_atom": 35, "magnetic_order": "none"}, "notes_on_the_results": {"notes": ["VASP then ran HSE06 on four of the defect's structures and on the perfect cell, with the atoms held. Those are the states that were stable in r²SCAN or might become so, and the hybrid hasn't tested any other charge. The valence-band top is the perfect cell's highest level, moved by r²SCAN's step from its k-point to the true top, and the gap of 3.0 eV is HSE06's by our DFT code. These values leave out spin–orbit coupling, which widens the ground state's gap by 0.04 eV.", "As the Fermi level rises through the gap, the defect's charge goes from 0 to −1, then −2. (0/−1) isn't settled: at a charge of 0, a further hole may well be held like the one before it, but this method can't show by how much. (−1/−2) lies 1.37 eV above the valence-band top and 1.67 eV below the conduction-band bottom. It isn't known whether the defect can turn positive.", "Counting from the valence-band top, the study from r²SCAN's energies, in the same gap, has (0/−1) not settled; (−1/−2) at 1.60 eV.", "At a charge of −2, its 5 nearest O (at first 1.96 to 2.15 Å away) move about 0.1 Å outwards. At a charge of −1, with one unpaired electron and 64% of the atoms' spin on one O, its 5 nearest O (at first 1.96 to 2.15 Å away) move about 0.1 Å outwards.", "At a charge of −1, HSE06 leaves a force of 0.8 eV/Å, net of any in the perfect cell, on an atom, so that state might gain up to some tenths of an eV by relaxing.", "These further numbers aren't settled. By HSE06's own states, at 0, −1 and −2, (0/−1) lies 0.13 eV inside the valence band.", "The remaining notes are on the crystal's structure and ground state.", "Another structure of this formula, one built by analogy with a form of Ca₂Pt₃O₈, in space group R-3m, lies 8 meV per atom below the crystal."], "on_the_method": {"known_error": "This sort of defect wasn't checked systematically, but donors' levels deeper than 0.1 eV were 0.3 eV from measured ones on average, and anion vacancies' 0.5 eV."}}, "run_times": {"this_property": ["Our DFT code, r²SCAN single point (13 atoms, 72 k-points): 11 s on 4 vCPUs (Intel Xeon).", "Our DFT code, HSE06 single point with band energies (13 atoms, 75 k-points, bands at 6 k-points): 98 s on 16 vCPUs (Intel Xeon).", "Our DFT code, r²SCAN single point with band energies (13 atoms, 135 k-points, bands at 4 k-points): 14 s on 4 vCPUs (Intel Xeon).", "Our DFT code, r²SCAN DFPT Γ-point phonons, permittivity and Born charges with their ground state (13 atoms, 5×5×5 k-mesh, further k-points of its own for the field's response): 51 s on 16 vCPUs (AMD EPYC).", "pydefect, finite-size charge corrections, 33 runs: 1 to 3 s each on 4 vCPUs, summing to 72 s.", "Its runs, timed or not, include those on the perfect crystal, and the semilocal search for the defect's structures."]}}